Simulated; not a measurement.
{"formula": "Ba4InBi", "space_group": "C2/c", "property": "band gap", "method": {"name": "HSE06, without phonons or spin–orbit coupling", "program": "dft", "known_error": "In our tests HSE06 closed several narrow gaps, of up to 0.3 eV, and an optical one of 0.75 eV. A zero can also be false where the real crystal has a lower symmetry."}, "caution": "The crystal's structure or ground state is in some doubt; see the notes after the results.", "structure": {"cell": {"a": 11.088, "b": 15.8, "c": 7.957, "beta": 122.4}, "sites": [["Ba", "8f", 0.1229, 0.179, 0.0906], ["Ba", "8f", 0.1976, 0.4414, 0.2723], ["In", "4e", 0, 0.9994, 0.25], ["Bi", "4e", 0, 0.6348, 0.25]], "relaxed_in": "r²SCAN", "starting_structure": "a calculated one from the Alexandria database"}, "values": {"band_gap_eV": 0.0}, "ground_state": {"method": "r²SCAN", "program": "dft", "energy_above_hull_meV_per_atom": 58, "band_gap_eV": 0.0, "band_gap_with_spin_orbit_eV": 0.0, "magnetic_order": "ferromagnetic", "kind_of_order_is_decided_in_this_method": false}, "notes_on_the_results": {"notes": ["Neither spin has a gap at the Fermi level in HSE06.", "The remaining notes are on the crystal's structure and ground state.", "The magnetic order is undecided, since a rougher run with opposed spins, which are slight within the atomic spheres, ended near or below parallel spins and wasn't followed up. DFT often gives a metal weak moments that the real one lacks, so this one's may not be real."]}, "run_times": {"this_property": ["HSE06 single point with band energies (12 atoms, 36 k-points, bands at 11 k-points, spin-polarised): 66 s on 32 vCPUs (AMD EPYC)."]}}